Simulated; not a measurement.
{"formula": "Cs2CdBrCl3", "space_group": "Immm", "property": "refractive index and optical absorption", "method": {"name": "r²SCAN+rVV10 by independent particles, moved to HSE06's gap, without excitons, local fields, phonons or spin–orbit coupling", "program": "dft", "known_error": "In our tests on 54 crystals with direct gaps over 1.2 eV, it missed the refractive index measured below the gap by 3% on average, while Abbe numbers were about a quarter too high, and absorption near the edge was often only half the measured."}, "notes": ["The onsets rest on HSE06's gap, which is too narrow in such halides, and leave out excitons, which lower a real edge and so take back part of that error. In our tests on five, that gap lay from 1.5 eV under the measured edge of absorption to 0.3 above it.", "The remaining notes are on the crystal's structure and ground state.", "The gap of a halide in r²SCAN+rVV10 is typically 25 to 35% too narrow, by our tests."], "values": {"refractive_index_at_long_wavelengths": 1.71, "electronic_permittivity": 2.94, "refractive_index_at_589_nm": 1.74, "refractive_index_at_589_nm_by_polarisation": {"along a": 1.73, "along b": 1.76, "along c": 1.74}, "birefringence_at_long_wavelengths": 0.021, "birefringence_at_589_nm": 0.025, "abbe_number": 34, "onset_of_direct_absorption_at_1_per_μm_eV": 4.76, "onset_above_band_gap_eV": 0.71, "onset_of_direct_absorption_at_10_per_μm_eV": 5.08, "direct_absorption_at_589_nm_per_μm": 0, "efficiency_of_an_ideal_solar_cell_0.5_μm_thick_by_direct_absorption_percent": 0.0}, "structure": {"cell": {"a": 5.261, "b": 5.433, "c": 16.946}, "sites": [["Cs", "4i", 0, 0, 0.3556], ["Cd", "2a", 0, 0, 0], ["Br", "2d", 0.5, 0, 0.5], ["Cl", "2b", 0, 0.5, 0.5], ["Cl", "4i", 0, 0, 0.1542]], "relaxed_in": "r²SCAN+rVV10", "starting_structure": "a calculated one from the Alexandria database"}, "ground_state": {"method": "r²SCAN+rVV10", "program": "dft", "energy_above_hull_meV_per_atom": 28, "magnetic_order": "none"}, "notes_on_the_results": {"notes": ["Every transition is moved up by 0.73 eV, which makes the least direct gap 4.74 eV, as in HSE06. The band gap in HSE06 is 4.05 eV, and without phonons nothing is absorbed between the two.", "The transition across r²SCAN+rVV10's least direct gap, at Γ, is allowed: its Kane energy 2|p|²/m is 1.42 eV, as a mean over polarisations (0.00 along a, 4.3 along b and 0.00 along c). Another strong transition lies only 0.04 eV higher, and isn't counted.", "The polarisations' onsets lie close together: their spread, from where one reaches 1 per μm to where all do, is 0.04 eV.", "Up to 12 eV, the mean ε₂, smoothed by 0.1 eV, has peaks of 2.7 at 7.5 eV and 3.4 at 9.3 eV."]}, "run_times": {"this_property": ["HSE06 single point with band energies (7 atoms, 32 k-points, bands at 3 k-points): 15 s on 16 vCPUs (Intel Xeon).", "r²SCAN+rVV10 single point with independent-particle optics (7 atoms, 64 k-points, 75 bands, k·p interpolation between the k-points): 16 s on 4 vCPUs (AMD EPYC).", "r²SCAN+rVV10 single point with independent-particle optics (7 atoms, 64 k-points, 1 k-point for the optics, 20 empty bands): 11 s on 4 vCPUs (AMD EPYC).", "Together these used 5.8 vCPU-minutes."]}}